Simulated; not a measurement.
{"formula": "EuGa2Se2S2", "space_group": "Cccm", "property": "effective masses", "method": {"name": "r²SCAN+rVV10 without spin–orbit coupling or phonons, as the bare bands' conductivity masses, averaged over each edge's carriers at 300 K", "program": "The DFT code and BoltzTraP2 26.3.1", "known_error": "We have no test on magnets or on bands as narrow as its holes', whose masses depend strongly on the functional, and whose real carriers often hop as small polarons."}, "notes": ["A carrier's mass is the harmonic mean over directions.", "The distance to the next band is the least at one k-point, among the states within 0.1 eV of the edge.", "Spin–orbit coupling on its heavy atoms can change the masses markedly.", "The moments are held in their order, which a real crystal may have lost at 300 K. Another order, even of nearly the same energy, can halve or double a heavy mass.", "Values are capped at 50 mₑ. A heavier mass is only rough, and the interpolation's noise can make it far too light.", "r²SCAN+rVV10 puts europium's filled 4f states too high, so the holes here may be theirs where a real crystal's aren't.", "The remaining notes are on the crystal's structure and ground state.", "r²SCAN can make the volume of a compound of divalent Eu 5% too small.", "r²SCAN puts europium's filled 4f states too high, so the real gap may be much wider than r²SCAN's.", "r²SCAN+rVV10 can choose the wrong magnetic order, or give one to a crystal that really has none."], "caution": "Some of these results are doubtful; see the notes after them.", "structure": {"cell": {"a": 6.154, "b": 10.471, "c": 10.572}, "sites": [["Eu", "4a", 0, 0, 0.25], ["Ga", "8l", 0.0061, 0.2648, 0], ["Se", "8k", 0.25, 0.25, 0.3274], ["S", "8l", 0.2276, 0.0846, 0]], "relaxed_in": "r²SCAN+rVV10", "starting_structure": "a calculated one, made by putting other elements into a structure from the Materials Project or the Crystallography Open Database and relaxing it with the learned potential PET-OMat"}, "values": {"electron_mass_mₑ": 0.42, "electron_masses_by_direction_mₑ": {"along c": 0.35, "along a": 0.37, "along b": 0.66}, "electron_density_of_states_mass_mₑ": 0.42, "effective_density_of_conduction_states_at_300_K_per_cm3": 6.9e+18, "distance_to_the_next_conduction_band_of_its_spin_eV": 0.68, "hole_mass_mₑ": "over 50", "hole_masses_by_direction_mₑ": {"along c": "over 50", "along b": "over 50", "along a": "over 50"}, "hole_density_of_states_mass_mₑ": 34, "effective_density_of_valence_states_at_300_K_per_cm3": 5e+21, "distance_to_the_next_valence_band_of_its_spin_eV": 0.0}, "ground_state": {"method": "r²SCAN+rVV10", "program": "dft", "energy_above_hull_meV_per_atom": 17, "magnetic_order": "antiferromagnetic", "kind_of_order_is_decided_in_this_method": false}, "notes_on_the_results": {"notes": ["Holes: 170 mₑ along c, 220 along b and 250 along a, with a harmonic mean of 210. Their density-of-states mass, with all bands and valleys, is 34.1 mₑ. At the edge's own wavevector, the next band of its spin lies 0.04 eV lower. Among the states within 0.1 eV of the edge, that vertical distance falls to zero.", "The gap of these bands, 0.25 eV, is well under HSE06's, 2.13, so their edges may be other states than the real ones, or have other shapes.", "The magnetic cell is twice as large as the crystal's primitive cell. That folds the bands, so the next band can be the same one, brought from another wavevector.", "The remaining notes are on the crystal's structure and ground state.", "The magnetic order is undecided, since the lowest states are too close to rank with confidence.", "The gap depends on the order: in r²SCAN+rVV10 and on the same k-points, another state, with a net moment of 7.0 μB per formula unit, has a gap that is 0.07 eV narrower."]}, "run_times": {"this_property": ["r²SCAN+rVV10 single point with band energies, 6 runs (28 atoms, 54 k-points, spin-polarised): from 66 s (bands at 24 k-points) to 8.0 min (bands at 320 k-points) on 16 vCPUs (Intel Xeon), summing to 24 min.", "BoltzTraP2, band interpolation and Boltzmann transport (28 atoms, 32 bands, 303 irreducible k-points): 15 s on 4 vCPUs (AMD EPYC).", "Together these used 6.4 vCPU-hours."]}}